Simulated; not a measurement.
{"defect": "a dangling bond on Ge, backed by three O", "passivant": "NH₂", "place": "3.6 Å into the amorphous GeO₂ from interface 2, Ge(001) under GeO₂", "stack": "GeO₂ on Ge(001)", "series": ["one dangling bond's passivants (at H104, a dangling bond on Ge, backed by three O) in a stack of GeO₂ on Ge(001), by the passivant", "NH₂ on the dangling bonds in a stack of GeO₂ on Ge(001)"], "model": "The clean cell has 193 atoms and is 11.4 × 11.4 Å in the plane. It repeats 18 Å of Ge and 11 Å of amorphous GeO₂, with no vacuum. In the plane the Ge has r²SCAN's lattice constant (a = 5.677 Å). The film is one small, fully bonded network of about 3.6 g/cm³, which stands in for the glass. The channel's atoms with one, two and three bonds to O number 4, 4 and 0 at interface 1, and 1, 4 and 3 at interface 2. The cell is one of 48 networks that were annealed by switching bonds under a model of springs, with six H atoms on chosen sorts of site. The learned potential PET-MAD relaxed the lowest, and r²SCAN chose among eight for a low energy, a clean gap, a small field in the channel and a usual density. The cell was aged until 47 anneals and pushes with PET-MAD proposed nothing that r²SCAN put 0.01 eV lower. r²SCAN then relaxed its atoms and its period. A real interface has many local structures, and this is only one.", "method": "Plane-wave PAW DFT in our DFT code, with waves that fade out about a cutoff of 510 eV and end at 561, the one k-point (¼, ¼, ¼) and 0.01 eV of Gaussian smearing. The meta-GGA r²SCAN and the screened hybrid HSE06 each relaxed all the atoms, at a fixed lattice. The learned potential PET-MAD, which knows no charge, relaxed 11 starts of the bare defect and 62 with the passivant, and proposed their forms. Rough neutral single points, and then the relaxed states' orbitals, suggested which charges could be stable with the Fermi level between about -1.6 and 1.9 eV on HSE06's scale below. No charge past ±4 was tried, nor past ±2 in a cell that differs from the clean one only by an O atom or an added H. r²SCAN relaxed the likeliest forms, and any that were built by rule, with the charge +1, 0 or −1 when bare and 0 with the passivant. In each charge that the passivated one held, it also relaxed any new form among the lowest two that another learned potential found from those forms and 32 or more distortions. For the passivated defect that search had two rounds, whose starts and forms are counted together, repeats included. The second had more and other distortions, and handed up to twice as many forms to r²SCAN. HSE06 relaxed the lowest of them, and further starts. Each charge's lowest state was then solved again with a free spin and a search for lower electronic states. A charge counts only if it stays at the defect, and its periodic images are removed by this study's own solution of Komsa and Pasquarello's model for layered dielectrics. The single points are only of the charges that HSE06 holds. So small a cell can't show a shallow level. A layer's band edges are calculated apart, in the same functional on a k-mesh, and lined up by the potential at its inner atoms. They are the bulk material's, and lack a thin layer's confinement, though a monolayer's are those of the lone sheet. A crystal's have r²SCAN's shift from spin–orbit coupling, which nothing else has, and a glass's lie in the tails of its bands. No energy has vibrations or temperature.", "known_errors": "Against 10 measured activation energies of H₂'s reaction with dangling bonds and of the H's loss, with zero-point terms, HSE06 was 0.35 eV off on average (16% of their size). That missed our marks, but beat predicting no change between like cases. The others' mean misses were: HISS 0.36 eV (17%), r²SCAN 0.39 eV (18%). At the Si and Ge of a channel, its barriers counted from H₂ in the gas were on average 0.33 eV too low (21%), and its energies to free an H atom 0.48 eV too high (18%). Some of the measured barriers count from H₂ dissolved in the oxide, which could move that first error by 0.1 eV (6%) either way. Those are all in Si, SiGe, SiC or SiO₂, and no other material's, passivant's or step's energy was checked. r²SCAN's anharmonic X–H stretches were on average 2.6% from 12 measured ones, some of them on free surfaces. That failed our check, as it did no better between like cases than predicting no change. Against 10 measured levels of dangling bonds at Si and SiC under SiO₂, HSE06 was 0.58 eV off on average (28% of the gap). That failed our check, as it did no better between like cases than predicting no change. On Si its +1/0 levels were on average 0.31 eV too low (28%), and its 0/−1 levels 0.13 eV too high (12%). On SiC those of a C adatom over a second-layer C, which may not be the measured centre, were 2.01 eV too high (62%). Against 46 measured levels of main-group defects in bulk crystals, placed in the middle of such stacks' channels, HSE06 gave a value for 43, and was 0.13 eV off on average (7% of the gap). That missed our marks, but beat predicting no change between like cases. Against 24 measured levels of transition metals placed likewise, HSE06 was 0.18 eV off on average (13% of the gap). That passed our check. Against 9 measured levels in insulators, which are less surely assigned, HSE06 gave a value for 7, and was 0.54 eV off on average (8% of the insulator's calculated gap), mostly too low. That missed our marks, but beat predicting no change between like cases. Against 36 measured valence offsets at insulators, HSE06 was 0.73 eV off on average (36% of their size), mostly too low. That missed our marks, but beat predicting no change between like cases. HSE06's isotropic hyperfine couplings were a median of 22% from 9 measured ones. That missed our marks, but beat predicting no change between like cases. This stack's HSE06 barrier for holes from Ge into amorphous GeO₂, as a mean over its interfaces, is 0.64 eV (16%) under the median of 3 laboratories' measurements, which span 0.9 eV. A 4×4 k-mesh moved r²SCAN's formation energies of seven defects by up to 0.03 eV (about 1%) in a stack on Si that is 12 Å wide, and a Si vacancy's by 0.18 eV (about 5%) in one of 11 Å. The search for forms had one round unless the method says two, and it can miss a lower one, above all in a glass. After one round, a harder search put some charge over 0.1 eV lower in r²SCAN in 18 of 70 random defects, by 0.55 eV on average (19% of those formation energies) and up to 1.3. After two, a third round did so in 8 of 50 others, by 0.47 eV on average (23% of those formation energies) and up to 1.0. A state with fewer than two unpaired electrons had our DFT code's light search for lower electronic states, and its standard one lowered none of 180 such states. In 139 defects, VASP's r²SCAN levels on the same structures differed by 0.02 eV on average (0.8% of the first layer's HSE06 gap). In 73 cases drawn at random, a wider search from another seed found a passivated form over 0.1 eV lower in r²SCAN for 21, by up to 3.44 eV (74% of its binding energy). In 69 cases, VASP's r²SCAN binding energy on the same structures differed by 0.03 eV on average (0.5%).", "notes": ["The stack was built round an H atom at this site, so a larger passivant may have less room than one that was there as the insulator grew.", "In each charge the search preferred forms in which the passivant stays as a cap on that atom. One with other bonds can be lower.", "Bare: In r²SCAN charge 0 lies 0.48 eV lower, by its relaxation alone, once the defect has moved to a site nearby, which isn't counted here.", "Bare: The defect may have further levels in its own layer's wider gap, since a charge whose orbital lies in the bands of Ge can't be kept on it here.", "With the passivant: In charge 0 the atoms ended in different forms in HSE06 and r²SCAN, so part of their difference is one of structure.", "With the passivant: No other charge was run, as no form had an orbital at the defect that could take one in that range. This cell can't show a shallow level.", "With the passivant: The defect may have further levels in its own layer's wider gap, since a charge whose orbital lies in the bands of Ge can't be kept on it here.", "Bare: In a separate study of the same states, a cell of twice the area moved HSE06's level +1/0 by +0.18 eV (27% of the gap). So the levels aren't converged to better than that."], "conventions": "Edges, levels and orbitals count from each functional's own valence edge of Ge, where that layer comes nearest to the bare defect. A built-in field makes that edge vary with depth, which moves any energy that changes the charge. A binding energy is what it takes to remove the passivant, and a reaction energy is negative where passivation gives energy off. An energy at an edge or at mid-gap has the Fermi level there in Ge, and each defect in its lowest held charge. Atoms keep their numbers in the clean stack, added ones follow those, and z runs across the layers. Each near atom is at its periodic image nearest the defect, so a bond may cross the cell's edge. An IAO charge is an atom's charge in our DFT code's intrinsic atomic orbitals.", "band_edges_eV": {"HSE06": {"Ge": {"valence": 0.0, "conduction": 0.67}, "amorphous GeO₂": {"valence": -3.28, "conduction": 1.91}}, "HISS": {"Ge": {"valence": 0.0, "conduction": 0.93}, "amorphous GeO₂": {"valence": -3.77, "conduction": 2.52}}, "TASK": {"Ge": {"valence": 0.0, "conduction": 0.73}, "amorphous GeO₂": {"valence": -2.87, "conduction": 2.36}}, "r²SCAN": {"Ge": {"valence": 0.0, "conduction": 0.26}, "amorphous GeO₂": {"valence": -2.59, "conduction": 1.35}}, "G₀W₀ from HSE06, in the bulk crystal, on HSE06's scale, with no like correction to the defect's levels": {"known_error": "G₀W₀'s edges aren't shown to be better than the hybrids'.", "Ge": {"valence": -0.51, "conduction": 0.27}}}, "binding_energy_eV": {"against a free NH₂ radical": {"with both in charge 0": {"HSE06": 3.56, "HISS": 3.75, "r²SCAN": 3.56}, "at the valence edge": {"HSE06": 3.52, "HISS": 3.62, "r²SCAN": 3.56}, "at mid-gap": {"HSE06": 3.56, "HISS": 3.75, "r²SCAN": 3.56}, "at the conduction edge": {"HSE06": 3.51, "HISS": 3.71, "r²SCAN": 3.56}}}, "reaction_energy_at_mid-gap_eV": {"exchanging atoms with N₂ molecules and H₂ molecules": {"HSE06": -2.08, "HISS": -2.4, "r²SCAN": -2.08}, "from NH₃, giving off 1/2 H₂": {"HSE06": -0.97, "HISS": -1.17, "r²SCAN": -1.09}}, "effect on the gap of Ge": {"bare, it has a deep level in the gap; with the passivant, it is neutral across the gap": ["HSE06", "HISS"], "bare, it is neutral across the gap; with the passivant, it is neutral across the gap": ["r²SCAN"]}, "lowest_held_charges_as_the_Fermi_level_rises_through_that_gap": {"bare": {"HSE06": ["+1", "0", "−1"], "HISS": ["+1", "0", "−1"], "TASK": ["0", "−1"], "r²SCAN": ["0"]}, "passivated": {"HSE06": ["0"], "HISS": ["0"], "r²SCAN": ["0"]}}, "charge_transition_levels_eV": {"bare": {"0/−1": {"HSE06": 0.61, "HISS": 0.89, "TASK": 0.47, "r²SCAN": 0.34}}, "passivated": "No deep level was found."}, "agreement_of_the_functionals": {"spread_of_the_binding_energy_at_mid-gap": "0.19 eV, or 5% of HSE06's binding energy", "all_give_the_reaction_with_the_elements_one_sign": true, "all_give_one_effect_on_the_gap": false}, "bare_at_mid-gap_in_HSE06": [{"charge": "0", "net_spin_moment_mu_B": 1, "atoms": [{"atom": "Ge103", "bonds_angstrom": {"O177": 1.748, "O152": 1.766, "O142": 1.787}, "bond_angles_degrees": [100.3, 104.2, 108.4], "iao_charge": 1.24, "iao_charge_in_the_clean_stack": 1.39}], "largest_move_of_a_host_atom_angstrom": {"within 5 Å": 0.06, "beyond": 0.04}, "hirshfeld_spins": {"Ge103": 0.56, "O177": 0.12, "O152": 0.12, "O142": 0.12}, "hyperfine_couplings_MHz": [{"atom": "Ge103", "isotope": "Ge-73", "isotropic": -560.3, "principal_values": [-604.4, -538.3, -538.2]}, {"atom": "O177", "isotope": "O-17", "isotropic": -42.4, "principal_values": [-87.7, -20.4, -18.9]}, {"atom": "O152", "isotope": "O-17", "isotropic": -35.2, "principal_values": [-79.9, -13.6, -12.3]}, {"atom": "O142", "isotope": "O-17", "isotropic": -27.5, "principal_values": [-71.5, -6.0, -4.9]}], "localised_orbitals": [{"eV": -1.38, "spin": "up", "filling": 1.0, "share_on_the_near_atoms": 0.79, "largest_shares": {"Ge103": 0.41, "O177": 0.11, "O152": 0.11, "O142": 0.1}}, {"eV": 1.16, "spin": "down", "filling": 0.0, "share_on_the_near_atoms": 0.74, "largest_shares": {"Ge103": 0.4, "O177": 0.09, "O152": 0.09, "O142": 0.09}}], "included_correction_for_periodic_images_eV": 0.0}], "passivated_in_HSE06": [{"charge": "0", "net_spin_moment_mu_B": 0, "atoms": [{"atom": "N194", "bonds_angstrom": {"H195": 1.008, "H196": 1.01, "Ge103": 1.783}, "bond_angles_degrees": [110.2, 115.7, 119.9], "iao_charge": -0.93}, {"atom": "H195", "bonds_angstrom": {"N194": 1.008}, "iao_charge": 0.32}, {"atom": "H196", "bonds_angstrom": {"N194": 1.01}, "iao_charge": 0.33}, {"atom": "Ge103", "bonds_angstrom": {"O177": 1.724, "O152": 1.753, "O142": 1.768, "N194": 1.783}, "bond_angles_degrees": [101.2, 105.3, 106.8, 113.6, 113.9, 116.0], "iao_charge": 1.59, "iao_charge_in_the_clean_stack": 1.39}], "new_bonds_angstrom": {"Ge103–N194": 1.78, "N194–H195": 1.01, "N194–H196": 1.01}, "largest_move_of_a_host_atom_angstrom": {"within 5 Å": 0.55, "beyond": 0.13}, "localised_orbitals": [{"eV": -2.31, "spin": "both", "filling": 1.0, "share_on_the_near_atoms": 0.85, "largest_shares": {"N194": 0.54}}], "included_correction_for_periodic_images_eV": 0.0, "near_atoms_angstrom": {"N194": [0.16, 0.21, -0.03], "H196": [-0.54, 0.82, -0.43], "H195": [0.34, 0.48, 0.93], "Ge103": [0.03, -1.51, -0.47], "O152": [0.85, -1.53, -2.02], "O142": [-1.6, -2.12, -0.74], "O177": [0.73, -2.58, 0.69], "O149": [0.89, 2.01, 1.9], "O157": [-2.59, 0.45, -1.38], "Ge114": [1.77, -0.11, -2.45], "O138": [1.08, 1.48, -2.55], "Ge108": [-2.94, -1.02, -0.52], "O159": [-3.02, -0.51, 1.15], "O189": [3.2, -0.06, -1.45], "O140": [2.73, 2.46, -0.16], "O160": [-0.92, 0.61, 3.53], "Ge116": [1.68, 3.26, 0.96], "Ge100": [-0.22, 2.2, 3.26], "Ge130": [1.96, -2.91, 1.85], "O153": [0.43, 4.13, 0.1], "O133": [-1.55, 0.82, -3.96], "Ge112": [-3.01, 0.82, -3.02], "O166": [0.86, -4.95, -1.46]}}], "hydrogen's_vibrations_in_r²SCAN": {"charge": "0", "stretches_with_only_that_bond's_atoms_moving_per_cm": [{"bond": "N194–H196", "length_angstrom": 1.02, "with_H": {"harmonic": 3438, "anharmonic_fundamental": 3278}, "with_D": {"harmonic": 2512, "anharmonic_fundamental": 2427}}]}, "higher_forms_with_the_passivant": {"charge 0": {"r²SCAN": [{"eV_higher": 0.08, "net_spin_moment_mu_B": 0, "new_bonds_angstrom": {"Ge103–N194": 1.77, "N194–H195": 1.01, "N194–H196": 1.01}}]}}, "run_times": ["r²SCAN relaxation in our DFT code, 9 runs (192 to 193 atoms): 119 to 843 s each on 16 vCPUs (AMD EPYC, Intel Xeon).", "search of the defect's forms with the learned potential PET-MAD, 3 runs (192 to 195 atoms): 356 to 518 s each on 16 vCPUs (AMD EPYC).", "r²SCAN single point with a search for lower states in our DFT code, 4 runs (192 to 193 atoms): 159 to 1,080 s each on 16 vCPUs (AMD EPYC, Intel Xeon).", "r²SCAN rough single points on the proposed forms in our DFT code, 7 runs (192 to 195 atoms): 51 to 207 s each on 16 vCPUs (AMD EPYC 9755, Intel Xeon, Intel Xeon 6975P-C).", "HSE06 relaxation in our DFT code (193 atoms): 317 s on 32 vCPUs (AMD EPYC).", "HSE06 single point with a search for lower states in our DFT code, 4 runs (192 to 193 atoms): 40 to 102 s each on one H200.", "HSE06 relaxation in our DFT code, 3 runs (192 atoms): 18 to 28 s each on one H200.", "HISS single point with a search for lower states in our DFT code, 4 runs (192 to 193 atoms): 60 to 116 s each on one H200.", "TASK single point with a search for lower states in our DFT code, 4 runs (192 to 193 atoms): 150 to 849 s each on 16 vCPUs (AMD EPYC).", "r²SCAN relaxation in our DFT code, 9 runs (195 atoms): 13 to 25 s each on one H100.", "relaxations with a learned potential, and not DFT, 2 runs (195 atoms): 8 to 18 s each on one shared H100.", "r²SCAN single point with a search for lower states in our DFT code (195 atoms): 16 s on one H100.", "HSE06 relaxation in our DFT code, 2 runs (195 atoms): 19 to 21 s each on one H100.", "HSE06 single point with a search for lower states in our DFT code (195 atoms): 48 s on one H100.", "HISS single point with a search for lower states in our DFT code (195 atoms): 58 s on one H100.", "r²SCAN displacements of hydrogen in our DFT code (195 atoms): 646 s on 16 vCPUs (AMD EPYC 9755)."]}